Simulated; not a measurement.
{"formula": "Ni9InAl2", "space_group": "P4/mmm", "property": "electric field gradients and quadrupole couplings", "method": {"name": "r²SCAN", "program": "our DFT code", "known_error": "In our tests on 74 crystals, none a known magnet or with a U, 83 quadrupole couplings lay typically 10% from the measured ones, but small ones can be far off, and in four salts with nearly degenerate d orbitals Fe's Mössbauer splittings were mostly 1.6 to 3 times too large."}, "notes": ["The gradients are for atoms at rest. Vzz is the tensor's principal value of largest size. A coupling is the size of eQVzz/h, for the isotope's tabulated quadrupole moment Q (Stone, IAEA, INDC(NDS)-0833, 2021). A site's number counts its element's sites in the structure's order.", "Spin–orbit coupling is left out, which can move the gradients at and beside In. In our tests it moved some heavy elements' by next to nothing, and Bi's in Bi₂Se₃ by over half.", "The gradient at Ni1, Ni2, Ni3 and Ni4 is less sure than the known error says. In our repeats of gradients over 0.3 × 10²¹ V/m² that passed our other checks, our DFT code's and VASP's sizes differed by over a quarter at 17 of 48 sites of Ni and 12 of 44 of Ir, against 4% of all others.", "The gradients are those of the magnetic state, whose order, uneven filling of the orbitals or slight distortion can give a site a gradient or an asymmetry that the structure's symmetry forbids. Where it makes a site's atoms differ, the largest is given. An NQR line leaves out the hyperfine field of that order, which would split it."], "caution": "Some of these results are doubtful; see the notes after them.", "values": {"sites": {"Ni1": {"Vzz_1e21_V_per_m2": -1.26, "asymmetry": 0.0, "isotope": "61Ni", "quadrupole_coupling_size_MHz": 4.93, "highest_NQR_line_MHz": 2.46}, "Ni2": {"Vzz_1e21_V_per_m2": -1.61, "asymmetry": 0.81, "isotope": "61Ni", "quadrupole_coupling_size_MHz": 6.33, "highest_NQR_line_MHz": 3.49}, "Ni3": {"Vzz_1e21_V_per_m2": -1.19, "asymmetry": 0.0, "isotope": "61Ni", "quadrupole_coupling_size_MHz": 4.64, "highest_NQR_line_MHz": 2.32}, "Ni4": {"Vzz_1e21_V_per_m2": -1.27, "asymmetry": 0.32, "isotope": "61Ni", "quadrupole_coupling_size_MHz": 4.96, "highest_NQR_line_MHz": 2.52}, "In": {"Vzz_1e21_V_per_m2": 1.6, "asymmetry": 0.0, "isotope": "115In", "quadrupole_coupling_size_MHz": 29.9, "highest_NQR_line_MHz": 4.99}, "Al": {"Vzz_1e21_V_per_m2": -0.08, "asymmetry": 0.0, "Vzz_axis": "along c", "isotope": "27Al", "quadrupole_coupling_size_MHz": 0.291, "highest_NQR_line_MHz": 0.087}}}, "structure": {"cell": {"a": 3.591, "c": 10.722}, "sites": [["Ni", "1a", 0, 0, 0], ["Ni", "2e", 0, 0.5, 0.5], ["Ni", "2g", 0, 0, 0.3391], ["Ni", "4i", 0, 0.5, 0.1799], ["In", "1c", 0.5, 0.5, 0], ["Al", "2h", 0.5, 0.5, 0.3391]], "relaxed_in": "r²SCAN", "starting_structure": "a calculated one from the Alexandria database"}, "ground_state": {"method": "r²SCAN", "program": "our DFT code", "energy_above_hull_meV_per_atom": 30, "magnetic_order": "ferromagnetic"}, "notes_on_the_results": {"notes": ["At Al, a coarser mesh of k-points changes the gradient by 10%.", "By Löwdin's projections, Al's p orbital along the axis of Vzz holds 0.84 electrons, and the two across it 0.85 each on average. These counts move charge from anions to cations, so they compare only between sites with like neighbours, and to about 0.03 electron. In our tests an imbalance of under 0.2 electron followed the gradient poorly.", "At Ni1, Ni2, Ni3, Ni4 and In, a coarser mesh of k-points may change the gradient by up to a quarter, or by 0.04 × 10²¹ V/m² where it is small.", "Where the asymmetry is near 1, Vzz's sign and axis say little.", "The remaining notes are on the crystal's structure and ground state.", "DFT often gives a metal weak moments that the real one lacks, so this one's may not be real."]}, "run_times": {"this_property": ["Our DFT code, r²SCAN single point with electric field gradients, 2 runs (12 atoms, spin-polarised): 31 s (600 k-points) and 56 s (1,296 k-points) on 16 vCPUs (AMD EPYC).", "Our DFT code, r²SCAN single point (12 atoms, 600 k-points, spin-polarised): 33 s on 16 vCPUs (AMD EPYC).", "Together these used 32 vCPU-minutes."]}}